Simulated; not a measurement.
{"material": "amorphous SiO₂/largely crystalline HfO₂ with an oxide layer of 50% Ce and 50% Ge", "family": "dipole layers between amorphous silica and largely crystalline hafnia", "design": {"dopant": "Ge", "codopant": "Ce", "share": 50}, "added_cations_1e14_per_cm2": {"Ce": 3.63, "Ge": 3.63}, "method": "Learned potentials made this structure. NEP89 quenched the two films, and PET-MAD relaxed them, and then, with every mass set to 25 u, melted the middle of the stack at 5000 K, held it at 3200 K for 4.5 ps, cooled it to 1400 K in 9 ps and then to 100 K, and relaxed it. r²SCAN at 500 eV (PAW, Γ point, dipole correction) then relaxed it for up to 12 steps, towards 0.12 eV/Å. Atoms tagged 0 stayed where the potentials put them, and those tagged 2 moved as one body. The undoped stacks' and crystalline oxides' values were calculated beforehand in the DFT code, with the same PAW files. A threshold shift is the vacuum step of a blank, which is the same stack with a layer of HfO₂, less this stack's.", "check_against_measurements": "This method missed its check: for six elements, differences between mean shifts were 0.32 V off, where 0.25 was allowed and predicting no change gives 0.44. That supports a large change's direction, and not its size. The other quantities are unchecked. No measured shift was compared for Ce. No measured shift was compared for Ge.", "limits": "There is no silicon channel, gate metal or fixed charge, and the layer was put at the interface by hand. The potentials have no explicit long-range electrostatics. PET-MAD's energies favour large dipoles more than r²SCAN's do, so it probably exaggerates differences between layers. The slab's free faces can set its gap. The melt's height is fixed by an assumed volume for each oxide, which the added thickness mostly repeats.", "note": "This is one small glass. Its step scatters from glass to glass by 0.6 to 1.2 V, depending on the layer, so only the mean of many is a prediction. A state's shares are as the DFT code divides it among the atoms, and another division would give other shares.", "zero_of_the_shifts": "The blank only adds HfO₂ to HfO₂, which should shift nothing, yet its vacuum step lies 0.26 ± 0.05 V from that of the stack with no layer, for an unknown cause. So the zero of these shifts is unsure by about that much, and those from the blank were mostly more negative than the measured ones.", "threshold_shift_of_all_cells_V": {"mean": -0.392, "standard_error": 0.061, "cells": 122, "mean_from_the_stack_with_no_layer": -0.126}, "r2SCAN": {"vacuum_step_hafnia_less_silica_eV": -1.37, "slab_gap_eV": 0.553, "highest_filled_state_shares": {"O": 0.92, "Si": 0.07, "Hf": 0.0, "Ge": 0.0, "Ce": 0.01}, "lowest_empty_state_shares": {"O": 0.03, "Si": 0.0, "Hf": 0.0, "Ge": 0.0, "Ce": 0.97}, "threshold_shift_V": -0.326, "largest_force_left_eV_per_angstrom": 0.062, "dopants": {"Ce": {"effective_coordination_number": 4.02, "oxygen_bond_angstrom": 2.163, "share_of_its_oxygens_on_Si": 0.27, "share_of_its_oxygens_on_Hf": 0.47}, "Ge": {"effective_coordination_number": 4.58, "oxygen_bond_angstrom": 1.811, "share_of_its_oxygens_on_Si": 0.06, "share_of_its_oxygens_on_Hf": 0.76}}, "Si_O_Si_bridges": 45, "oxygens_on_one_Si": 6, "O_O_bonds": 0}, "structure_from_the_learned_potentials": {"cell_angstrom": [10.5, 10.5, 29.0], "elements": "O O O O O Si Si O O O O O O O Si O O Si O O O Si Si Si Si O O Si O O O Si O Si O O O O O O O Si O O O Si O Si O O Si Si O O Si O Si O O Si Si O O O Si O Si O O Si O Si O O O O Hf Hf O Hf Hf O O O O O O O O Hf O O Hf Hf O Hf O Hf Hf O O O Hf O Hf Hf O Hf O Hf O O O O Hf O Hf Hf O Hf O Hf O Hf O O O O O O O O O O O O O O O Hf Hf Hf O O O O O O O O O Ge Ce O O Ge O Ce O Ge Ce O Ge O Ce O O O", "tags": "000100001100000111100001011101001111100100100110101111101101001110011110211212212211111222212122211111211222112122121222111211122212112221212112111111111111111111111111", "positions_angstrom": [[8.595, 2.858, 5.148], [7.49, 2.323, 7.459], [4.572, 2.184, 7.743], [4.266, 6.379, 11.916], [8.938, 7.068, 8.4], [7.246, 3.088, 6.05], [4.482, 1.883, 6.154], [7.182, 4.684, 6.332], [7.532, 3.476, 11.829], [4.895, 0.116, 9.304], [0.291, 10.341, 7.813], [3.583, 8.041, 5.696], [9.866, 8.601, 6.107], [5.073, 6.066, 6.261], [10.054, 2.414, 5.751], [10.027, 4.453, 11.596], [2.318, 4.523, 11.909], [4.707, 1.719, 9.293], [3.389, 2.053, 10.191], [5.875, 2.416, 5.47], [7.478, 7.368, 6.298], [3.532, 6.531, 6.301], [8.811, 2.454, 8.381], [4.471, 7.997, 11.843], [6.568, 6.095, 6.835], [8.734, 3.706, 9.376], [2.359, 10.153, 10.112], [2.051, 1.175, 10.657], [2.935, 6.519, 7.821], [3.633, 4.946, 9.693], [10.207, 0.818, 5.413], [3.209, 9.513, 6.284], [4.842, 3.924, 11.948], [10.5, 7.783, 12.949], [0.716, 9.218, 12.695], [0.726, 1.914, 10.458], [8.887, 1.112, 9.24], [2.65, 5.409, 5.487], [6.499, 6.269, 8.456], [5.937, 2.377, 10.128], [4.184, 0.282, 5.909], [2.167, 3.931, 6.028], [1.13, 5.572, 9.775], [8.343, 9.506, 7.925], [10.048, 2.59, 7.361], [7.688, 6.803, 9.44], [2.399, 0.81, 12.323], [9.527, 10.202, 8.823], [7.928, 5.743, 10.653], [0.786, 3.398, 5.324], [3.796, 4.982, 11.285], [2.163, 9.834, 13.022], [9.695, 9.375, 10.2], [4.286, 8.318, 10.245], [0.907, 5.254, 11.372], [2.064, 4.099, 7.662], [3.673, 9.553, 9.388], [3.284, 8.784, 12.583], [1.741, 9.798, 5.689], [8.591, 4.26, 10.866], [8.673, 8.107, 7.131], [3.147, 9.31, 7.886], [0.866, 6.63, 12.199], [5.824, 8.274, 12.691], [8.446, 8.985, 11.184], [3.262, 2.797, 5.623], [2.335, 5.307, 8.733], [7.367, 8.172, 10.243], [7.848, 10.161, 12.075], [6.058, 2.777, 11.703], [9.028, 7.817, 12.211], [0.245, 10.005, 6.223], [3.905, 2.79, 23.785], [5.125, 2.789, 20.169], [2.34, 10.16, 14.603], [1.463, 2.789, 23.845], [8.807, 1.019, 19.736], [2.612, 4.539, 23.42], [9.112, 8.038, 21.831], [0.896, 9.771, 18.282], [0.024, 6.288, 22.321], [9.153, 9.794, 23.781], [4.968, 6.297, 20.272], [0.031, 6.088, 20.114], [5.035, 4.267, 17.999], [4.606, 9.796, 20.107], [1.916, 8.237, 19.232], [9.152, 2.793, 23.784], [6.711, 2.791, 23.838], [2.611, 1.038, 23.419], [6.392, 1.041, 22.02], [5.194, 1.133, 18.218], [7.858, 4.54, 23.412], [3.982, 4.573, 19.712], [1.463, 9.787, 23.844], [0.026, 2.79, 22.315], [9.115, 1.047, 21.827], [0.953, 6.438, 18.238], [3.782, 1.138, 19.696], [4.917, 8.115, 17.98], [5.653, 5.902, 14.975], [7.949, 6.266, 19.687], [2.612, 8.037, 23.421], [2.924, 6.007, 18.786], [1.382, 3.723, 16.06], [5.274, 6.291, 22.311], [6.388, 4.541, 22.021], [7.859, 8.04, 23.413], [2.719, 10.07, 17.317], [6.394, 2.793, 18.423], [3.864, 1.041, 21.833], [0.336, 4.253, 18.321], [6.712, 6.291, 23.837], [3.905, 9.793, 23.791], [8.534, 8.164, 19.625], [3.863, 8.045, 21.834], [3.843, 7.907, 19.646], [7.861, 1.041, 23.411], [1.14, 1.04, 22.029], [0.027, 9.788, 22.314], [7.449, 9.946, 19.673], [9.075, 4.636, 19.644], [2.6, 3.086, 19.787], [5.274, 2.79, 22.312], [1.988, 2.448, 17.325], [8.293, 1.023, 14.995], [10.039, 8.033, 18.332], [1.138, 4.541, 22.034], [1.465, 6.288, 23.852], [3.908, 6.291, 23.788], [10.082, 9.868, 20.092], [6.713, 9.791, 23.839], [7.786, 2.853, 19.876], [10.201, 1.354, 18.169], [9.11, 4.546, 21.829], [3.861, 4.545, 21.831], [9.153, 6.29, 23.792], [9.955, 10.104, 16.543], [1.14, 8.035, 22.032], [6.139, 9.708, 17.788], [5.274, 9.792, 22.315], [9.38, 8.107, 16.233], [7.743, 1.247, 17.702], [6.39, 8.042, 22.022], [1.892, 5.59, 16.517], [1.845, 0.781, 19.379], [8.243, 5.04, 14.696], [5.894, 10.133, 15.856], [9.785, 3.059, 16.071], [1.114, 8.194, 16.663], [1.393, 2.82, 14.236], [9.147, 1.247, 16.525], [3.258, 2.669, 13.616], [10.277, 7.503, 14.487], [9.657, 6.043, 16.841], [1.098, 2.551, 18.905], [7.855, 4.163, 17.683], [6.821, 10.358, 14.008], [7.732, 8.474, 17.599], [2.557, 9.017, 15.952], [4.159, 5.931, 16.407], [7.77, 8.23, 14.854], [8.794, 4.588, 16.267], [3.604, 7.745, 15.455], [7.114, 6.598, 13.7], [5.653, 1.742, 12.874], [10.333, 2.694, 20.238], [3.452, 3.879, 15.287]]}, "structure_after_r2SCAN": {"cell_angstrom": [10.5, 10.5, 29.0], "elements": "O O O O O Si Si O O O O O O O Si O O Si O O O Si Si Si Si O O Si O O O Si O Si O O O O O O O Si O O O Si O Si O O Si Si O O Si O Si O O Si Si O O O Si O Si O O Si O Si O O O O Hf Hf O Hf Hf O O O O O O O O Hf O O Hf Hf O Hf O Hf Hf O O O Hf O Hf Hf O Hf O Hf O O O O Hf O Hf Hf O Hf O Hf O Hf O O O O O O O O O O O O O O O Hf Hf Hf O O O O O O O O O Ge Ce O O Ge O Ce O Ge Ce O Ge O Ce O O O", "tags": "000100001100000111100001011101001111100100100110101111101101001110011110211212212211111222212122211111211222112122121222111211122212112221212112111111111111111111111111", "positions_angstrom": [[8.595, 2.858, 5.148], [7.49, 2.323, 7.459], [4.572, 2.184, 7.743], [4.171, 6.457, 11.928], [8.938, 7.068, 8.4], [7.246, 3.088, 6.05], [4.482, 1.883, 6.154], [7.182, 4.684, 6.332], [7.502, 3.514, 11.829], [4.866, 0.155, 9.352], [0.291, 10.341, 7.813], [3.583, 8.041, 5.696], [9.866, 8.601, 6.107], [5.073, 6.066, 6.261], [10.054, 2.414, 5.751], [10.003, 4.49, 11.6], [2.281, 4.574, 11.906], [4.689, 1.758, 9.295], [3.373, 2.128, 10.182], [5.875, 2.416, 5.47], [7.478, 7.368, 6.298], [3.532, 6.531, 6.301], [8.811, 2.454, 8.381], [4.378, 8.072, 11.813], [6.568, 6.095, 6.835], [8.711, 3.714, 9.374], [2.306, 10.246, 10.052], [1.999, 1.277, 10.567], [2.935, 6.519, 7.821], [3.627, 4.974, 9.704], [10.207, 0.818, 5.413], [3.209, 9.513, 6.284], [4.825, 4.011, 11.943], [10.454, 7.827, 12.906], [0.648, 9.284, 12.718], [0.7, 2.044, 10.319], [8.881, 1.109, 9.24], [2.65, 5.409, 5.487], [6.499, 6.269, 8.456], [5.913, 2.449, 10.108], [4.184, 0.282, 5.909], [2.167, 3.931, 6.028], [1.113, 5.592, 9.753], [8.343, 9.506, 7.925], [10.048, 2.59, 7.361], [7.683, 6.813, 9.428], [2.279, 0.917, 12.234], [9.527, 10.202, 8.823], [7.921, 5.765, 10.654], [0.786, 3.398, 5.324], [3.752, 5.048, 11.294], [2.086, 9.955, 12.955], [9.704, 9.366, 10.186], [4.203, 8.347, 10.217], [0.876, 5.294, 11.346], [2.064, 4.099, 7.662], [3.629, 9.607, 9.379], [3.207, 8.904, 12.522], [1.741, 9.798, 5.689], [8.575, 4.275, 10.86], [8.673, 8.107, 7.131], [3.147, 9.31, 7.886], [0.83, 6.695, 12.141], [5.75, 8.382, 12.609], [8.412, 9.029, 11.127], [3.262, 2.797, 5.623], [2.335, 5.307, 8.733], [7.335, 8.185, 10.218], [7.805, 10.235, 11.961], [6.016, 2.857, 11.674], [8.984, 7.879, 12.169], [0.245, 10.005, 6.223], [3.811, 3.009, 23.589], [5.048, 3.009, 19.971], [2.343, 10.363, 14.507], [1.37, 3.008, 23.65], [8.733, 1.235, 19.555], [2.519, 4.758, 23.224], [9.019, 8.258, 21.635], [0.832, 9.983, 18.127], [-0.07, 6.507, 22.125], [9.06, 10.013, 23.585], [4.889, 6.514, 20.076], [-0.033, 6.293, 19.914], [4.998, 4.496, 17.808], [4.551, 10.011, 19.888], [1.84, 8.426, 19.068], [9.059, 3.012, 23.588], [6.618, 3.01, 23.642], [2.518, 1.258, 23.223], [6.299, 1.26, 21.824], [5.13, 1.356, 18.03], [7.765, 4.76, 23.216], [3.924, 4.791, 19.519], [1.369, 10.006, 23.648], [-0.068, 3.01, 22.119], [9.022, 1.266, 21.632], [0.903, 6.646, 18.065], [3.706, 1.358, 19.498], [4.857, 8.303, 17.805], [5.555, 6.036, 14.759], [7.888, 6.481, 19.522], [2.518, 8.257, 23.225], [2.883, 6.216, 18.551], [1.333, 3.884, 15.899], [5.18, 6.51, 22.115], [6.294, 4.76, 21.825], [7.766, 8.259, 23.217], [2.712, 10.262, 17.217], [6.327, 2.999, 18.254], [3.771, 1.26, 21.638], [0.308, 4.444, 18.119], [6.618, 6.51, 23.641], [3.812, 10.012, 23.595], [8.478, 8.375, 19.456], [3.77, 8.264, 21.638], [3.77, 8.119, 19.456], [7.768, 1.26, 23.215], [1.047, 1.259, 21.834], [-0.066, 10.008, 22.118], [7.381, 10.161, 19.51], [9.002, 4.848, 19.462], [2.538, 3.31, 19.583], [5.181, 3.01, 22.116], [1.946, 2.604, 17.148], [8.242, 1.206, 14.842], [9.986, 8.254, 18.162], [1.045, 4.76, 21.838], [1.371, 6.507, 23.656], [3.814, 6.51, 23.592], [10.012, 10.08, 19.908], [6.619, 10.011, 23.643], [7.704, 3.047, 19.722], [10.142, 1.55, 17.988], [9.016, 4.766, 21.633], [3.767, 4.764, 21.635], [9.06, 6.509, 23.596], [9.912, 10.297, 16.368], [1.047, 8.254, 21.836], [6.054, 9.911, 17.663], [5.18, 10.011, 22.119], [9.313, 8.308, 16.104], [7.685, 1.459, 17.533], [6.296, 8.261, 21.826], [1.829, 5.774, 16.295], [1.764, 1.0, 19.225], [8.136, 5.196, 14.624], [5.801, 10.317, 15.735], [9.743, 3.254, 15.905], [1.086, 8.403, 16.497], [1.36, 2.894, 14.124], [9.093, 1.438, 16.362], [3.231, 2.678, 13.569], [10.178, 7.498, 14.422], [9.58, 6.248, 16.765], [1.033, 2.758, 18.722], [7.827, 4.351, 17.559], [6.79, 10.474, 13.898], [7.667, 8.685, 17.443], [2.563, 9.208, 15.852], [4.066, 6.082, 16.224], [7.728, 8.432, 14.716], [8.778, 4.778, 16.162], [3.588, 7.94, 15.304], [7.071, 6.744, 13.582], [5.57, 1.808, 12.82], [10.257, 2.918, 20.042], [3.402, 3.996, 15.155]]}, "run_times": ["melt and quench of 2 cells with the learned potential PET-MAD, 64 runs (168 atoms): 2,917 to 5,629 s each on 4 vCPUs (AMD EPYC, Intel Xeon).", "r²SCAN relaxation, 128 runs (168 atoms): 474 to 12,619 s each on 16 vCPUs (AMD EPYC, Intel Xeon).", "HSE06 single point, 4 runs (168 atoms): 518 to 1,249 s each on 16 vCPUs (AMD EPYC, Intel Xeon)."]}